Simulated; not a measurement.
{"material": "amorphous SiO₂/largely crystalline HfO₂ with an oxide layer of 75% Nb and 25% Y", "family": "dipole layers between amorphous silica and largely crystalline hafnia", "design": {"dopant": "Y", "codopant": "Nb", "share": 75}, "added_cations_1e14_per_cm2": {"Nb": 5.44, "Y": 1.81}, "method": "Learned potentials made this structure. NEP89 quenched the two films, and PET-MAD relaxed them, and then, with every mass set to 25 u, melted the middle of the stack at 5000 K, held it at 3200 K for 4.5 ps, cooled it to 1400 K in 9 ps and then to 100 K, and relaxed it. r²SCAN at 500 eV (PAW, Γ point, dipole correction) then relaxed it for up to 12 steps, towards 0.12 eV/Å. Atoms tagged 0 stayed where the potentials put them, and those tagged 2 moved as one body. The undoped stacks' and crystalline oxides' values were calculated beforehand in the DFT code, with the same PAW files. A threshold shift is the vacuum step of a blank, which is the same stack with a layer of HfO₂, less this stack's.", "check_against_measurements": "This method missed its check: for six elements, differences between mean shifts were 0.32 V off, where 0.25 was allowed and predicting no change gives 0.44. That supports a large change's direction, and not its size. The other quantities are unchecked. No measured shift was compared for Nb. Measured with Y alone, in other stacks: −0.14 V for 0.1 nm of its oxide, and −0.22 V for 0.7 nm (Zheng et al., IEEE Transactions on Electron Devices, 2022).", "limits": "There is no silicon channel, gate metal or fixed charge, and the layer was put at the interface by hand. The potentials have no explicit long-range electrostatics. PET-MAD's energies favour large dipoles more than r²SCAN's do, so it probably exaggerates differences between layers. The slab's free faces can set its gap. The melt's height is fixed by an assumed volume for each oxide, which the added thickness mostly repeats.", "note": "This is one small glass. Its step scatters from glass to glass by 0.6 to 1.2 V, depending on the layer, so only the mean of many is a prediction. A state's shares are as the DFT code divides it among the atoms, and another division would give other shares.", "zero_of_the_shifts": "The blank only adds HfO₂ to HfO₂, which should shift nothing, yet its vacuum step lies 0.26 ± 0.05 V from that of the stack with no layer, for an unknown cause. So the zero of these shifts is unsure by about that much, and those from the blank were mostly more negative than the measured ones. This layer's mean shift is negative from the blank and positive from the stack with no layer, so the calculation doesn't show which way it moves a threshold.", "threshold_shift_of_all_cells_V": {"mean": -0.268, "standard_error": 0.062, "cells": 126, "mean_from_the_stack_with_no_layer": 0.007}, "r2SCAN": {"vacuum_step_hafnia_less_silica_eV": -1.689, "slab_gap_eV": 3.488, "highest_filled_state_shares": {"Si": 0.02, "O": 0.95, "Hf": 0.01, "Nb": 0.02, "Y": 0.0}, "lowest_empty_state_shares": {"Si": 0.0, "O": 0.31, "Hf": 0.04, "Nb": 0.63, "Y": 0.01}, "threshold_shift_V": -0.152, "largest_force_left_eV_per_angstrom": 0.081, "dopants": {"Nb": {"effective_coordination_number": 4.73, "oxygen_bond_angstrom": 1.923, "share_of_its_oxygens_on_Si": 0.19, "share_of_its_oxygens_on_Hf": 0.56}, "Y": {"effective_coordination_number": 5.13, "oxygen_bond_angstrom": 2.24, "share_of_its_oxygens_on_Si": 0.09, "share_of_its_oxygens_on_Hf": 0.64}}, "Si_O_Si_bridges": 45, "oxygens_on_one_Si": 6, "O_O_bonds": 0}, "structure_from_the_learned_potentials": {"cell_angstrom": [10.5, 10.5, 30.0], "elements": "Si O O O O Si Si O O O Si O Si O O Si Si O Si Si O O O O O O O Si O O Si O O O O O O O Si O Si Si O O Si O Si O O O O Si O O O O Si O O O Si O O Si O O Si O O Si Si Si O O O O Hf O O Hf Hf O O O O O Hf O O O O O Hf O O O Hf O O O O O O Hf O O Hf Hf Hf O O O O O Hf O O Hf Hf Hf O O Hf O O Hf O O O O Hf Hf O O Hf O Hf O Hf Hf O Hf Hf O O O O O O O Nb O O Y Nb Nb O O Nb O O Y O O O Nb Nb O O O", "tags": "11111010010010001101010101001101001111001001101010010010000111100101101111211121121112111212112221221111212212122111111222222121212211222212222211111111111111111111111111", "positions_angstrom": [[8.391, 0.687, 13.66], [5.594, 8.856, 12.739], [1.612, 1.755, 15.518], [7.268, 6.606, 12.796], [8.386, 4.125, 12.662], [1.683, 9.349, 6.066], [9.173, 6.906, 9.792], [3.358, 4.165, 8.662], [4.925, 0.256, 5.824], [8.757, 8.32, 10.503], [9.61, 0.079, 6.251], [5.833, 0.377, 8.291], [3.585, 2.652, 11.663], [0.012, 7.313, 8.943], [5.95, 8.423, 5.494], [5.747, 9.278, 8.561], [8.581, 1.847, 10.068], [2.927, 4.11, 11.991], [7.364, 8.308, 6.339], [6.246, 1.805, 12.041], [2.105, 6.207, 7.91], [0.485, 3.823, 12.578], [8.967, 1.576, 6.073], [9.498, 1.741, 13.051], [4.511, 8.769, 7.615], [5.332, 8.908, 10.077], [7.072, 8.589, 7.922], [4.584, 9.181, 6.021], [9.027, 0.33, 10.334], [3.284, 9.91, 11.731], [1.116, 0.447, 8.371], [5.099, 2.919, 12.158], [8.209, 4.13, 6.763], [3.106, 8.949, 5.343], [7.805, 6.242, 16.004], [1.566, 6.217, 12.26], [7.323, 2.286, 10.963], [5.526, 0.567, 11.351], [8.014, 2.541, 6.995], [8.266, 6.064, 8.663], [8.601, 5.746, 12.6], [0.682, 6.831, 7.538], [0.907, 7.991, 6.46], [0.38, 9.517, 11.859], [4.907, 9.61, 11.516], [1.533, 2.036, 8.356], [9.311, 9.597, 11.354], [8.243, 2.182, 8.567], [1.35, 4.893, 10.06], [2.145, 10.183, 7.378], [6.48, 2.259, 6.587], [1.824, 9.547, 11.085], [10.131, 0.107, 7.808], [10.202, 5.732, 6.882], [6.926, 1.411, 13.452], [7.892, 6.78, 6.169], [8.597, 5.654, 7.113], [3.987, 2.076, 7.396], [8.492, 9.428, 5.931], [9.294, 5.96, 11.12], [1.454, 4.738, 11.668], [3.64, 6.172, 10.316], [9.738, 2.832, 10.632], [5.31, 1.259, 7.028], [0.48, 10.253, 5.372], [3.426, 2.118, 10.148], [3.064, 2.584, 8.595], [1.456, 10.476, 9.843], [2.154, 8.044, 10.656], [2.675, 5.5, 9.229], [2.873, 6.924, 11.57], [9.569, 3.105, 12.223], [7.438, 8.141, 20.443], [3.406, 10.268, 17.142], [1.948, 9.383, 22.843], [5.414, 5.303, 14.404], [5.771, 5.631, 16.33], [7.596, 8.694, 17.542], [8.946, 9.383, 22.842], [3.725, 9.591, 19.407], [2.087, 6.966, 20.485], [3.698, 9.057, 24.656], [3.83, 8.079, 20.801], [1.737, 5.512, 19.07], [0.188, 0.328, 20.971], [1.943, 1.41, 22.641], [0.081, 4.299, 19.447], [0.153, 5.558, 21.042], [3.898, 5.602, 20.55], [5.447, 4.131, 22.842], [4.167, 5.191, 17.397], [8.948, 4.135, 22.845], [5.657, 7.027, 20.399], [5.474, 8.639, 18.998], [3.696, 1.364, 24.596], [0.196, 6.616, 24.606], [3.698, 10.496, 23.125], [2.077, 0.441, 19.226], [7.197, 6.615, 24.601], [1.948, 4.135, 22.84], [2.056, 8.418, 19.02], [7.208, 2.832, 20.721], [3.76, 0.313, 21.06], [5.32, 1.872, 20.604], [0.2, 3.805, 24.655], [9.652, 6.027, 13.821], [5.446, 7.911, 24.232], [0.196, 10.498, 23.126], [7.232, 4.247, 19.157], [7.196, 3.805, 24.657], [0.038, 2.891, 20.928], [0.196, 9.059, 24.655], [8.944, 1.411, 22.645], [3.486, 2.882, 20.663], [3.374, 4.224, 18.922], [7.083, 5.526, 20.918], [1.464, 2.973, 18.83], [8.853, 1.619, 20.554], [9.142, 7.075, 20.6], [8.946, 7.911, 24.232], [8.948, 6.662, 22.647], [3.698, 6.615, 24.604], [5.446, 2.659, 24.231], [5.444, 1.41, 22.645], [0.196, 1.365, 24.598], [1.792, 1.825, 20.644], [7.195, 9.056, 24.656], [8.923, 0.096, 19.16], [5.444, 6.658, 22.648], [0.394, 0.29, 17.461], [8.947, 2.66, 24.231], [1.946, 7.912, 24.235], [6.591, 6.236, 18.416], [7.054, 0.32, 20.839], [0.197, 5.25, 23.132], [5.448, 9.381, 22.839], [3.698, 5.249, 23.13], [7.198, 1.364, 24.602], [0.315, 9.564, 19.286], [7.197, 5.247, 23.13], [1.946, 6.662, 22.65], [1.947, 2.66, 24.227], [7.198, 10.498, 23.128], [3.697, 3.806, 24.655], [8.464, 9.858, 12.711], [4.211, 2.758, 15.139], [9.697, 3.609, 15.951], [3.436, 2.471, 17.643], [10.249, 6.352, 16.736], [7.156, 0.843, 17.551], [8.368, 6.986, 17.564], [5.377, 3.386, 19.129], [9.693, 7.982, 18.743], [9.172, 1.555, 16.891], [2.59, 2.911, 14.441], [5.591, 7.083, 13.675], [1.706, 4.568, 14.982], [8.963, 5.595, 19.023], [6.984, 9.96, 18.898], [5.227, 0.639, 18.986], [2.759, 1.848, 12.837], [5.475, 2.168, 17.013], [3.871, 7.055, 12.79], [8.662, 0.474, 15.189], [5.572, 7.583, 15.425], [2.193, 1.071, 17.284], [10.394, 5.166, 15.351], [6.786, 3.895, 17.064], [8.958, 2.983, 18.864], [0.329, 8.147, 20.918]]}, "structure_after_r2SCAN": {"cell_angstrom": [10.5, 10.5, 30.0], "elements": "Si O O O O Si Si O O O Si O Si O O Si Si O Si Si O O O O O O O Si O O Si O O O O O O O Si O Si Si O O Si O Si O O O O Si O O O O Si O O O Si O O Si O O Si O O Si Si Si O O O O Hf O O Hf Hf O O O O O Hf O O O O O Hf O O O Hf O O O O O O Hf O O Hf Hf Hf O O O O O Hf O O Hf Hf Hf O O Hf O O Hf O O O O Hf Hf O O Hf O Hf O Hf Hf O Hf Hf O O O O O O O Nb O O Y Nb Nb O O Nb O O Y O O O Nb Nb O O O", "tags": "11111010010010001101010101001101001111001001101010010010000111100101101111211121121112111212112221221111212212122111111222222121212211222212222211111111111111111111111111", "positions_angstrom": [[8.399, 0.714, 13.639], [5.636, 8.973, 12.749], [1.774, 1.874, 15.423], [7.324, 6.677, 12.734], [8.385, 4.159, 12.618], [1.683, 9.349, 6.066], [9.169, 6.914, 9.78], [3.358, 4.165, 8.662], [4.925, 0.256, 5.824], [8.728, 8.32, 10.489], [9.61, 0.079, 6.251], [5.833, 0.377, 8.291], [3.682, 2.646, 11.64], [0.012, 7.313, 8.943], [5.95, 8.423, 5.494], [5.747, 9.278, 8.561], [8.632, 1.829, 10.05], [2.935, 4.059, 12.06], [7.364, 8.308, 6.339], [6.262, 1.849, 12.048], [2.105, 6.207, 7.91], [0.48, 3.851, 12.582], [8.967, 1.576, 6.073], [9.495, 1.766, 13.018], [4.511, 8.769, 7.615], [5.346, 8.972, 10.096], [7.072, 8.589, 7.922], [4.584, 9.181, 6.021], [9.104, 0.319, 10.293], [3.251, 9.851, 11.737], [1.116, 0.447, 8.371], [5.198, 3.058, 12.059], [8.209, 4.13, 6.763], [3.106, 8.949, 5.343], [7.892, 6.443, 15.922], [1.651, 6.214, 12.289], [7.374, 2.193, 10.966], [5.38, 0.678, 11.415], [8.014, 2.541, 6.995], [8.266, 6.064, 8.663], [8.636, 5.778, 12.568], [0.682, 6.831, 7.538], [0.907, 7.991, 6.46], [0.371, 9.464, 11.843], [4.881, 9.667, 11.527], [1.533, 2.036, 8.356], [9.309, 9.589, 11.332], [8.243, 2.182, 8.567], [1.379, 4.888, 10.092], [2.145, 10.183, 7.378], [6.48, 2.259, 6.587], [1.806, 9.506, 11.063], [10.131, 0.107, 7.808], [10.202, 5.732, 6.882], [6.927, 1.445, 13.462], [7.892, 6.78, 6.169], [8.597, 5.654, 7.113], [3.987, 2.076, 7.396], [8.492, 9.428, 5.931], [9.35, 5.973, 11.099], [1.49, 4.741, 11.697], [3.669, 6.15, 10.307], [9.761, 2.846, 10.614], [5.31, 1.259, 7.028], [0.48, 10.253, 5.372], [3.439, 2.129, 10.136], [3.064, 2.584, 8.595], [1.461, 10.464, 9.839], [2.146, 8.009, 10.607], [2.675, 5.5, 9.229], [2.916, 6.936, 11.543], [9.57, 3.132, 12.2], [7.562, 8.371, 20.315], [3.525, 10.368, 17.09], [2.06, 9.63, 22.756], [5.505, 5.401, 14.348], [5.861, 5.776, 16.253], [7.71, 8.869, 17.47], [9.059, 9.63, 22.754], [3.824, 9.78, 19.332], [2.185, 7.166, 20.393], [3.811, 9.304, 24.568], [3.924, 8.284, 20.736], [1.864, 5.695, 19.004], [0.298, 0.561, 20.884], [2.056, 1.657, 22.554], [0.189, 4.512, 19.342], [0.27, 5.787, 20.941], [4.043, 5.816, 20.426], [5.56, 4.378, 22.754], [4.249, 5.305, 17.282], [9.06, 4.382, 22.757], [5.754, 7.221, 20.315], [5.574, 8.82, 18.926], [3.809, 1.611, 24.508], [0.309, 6.863, 24.519], [3.811, 10.743, 23.038], [2.174, 0.62, 19.151], [7.31, 6.862, 24.514], [2.061, 4.382, 22.752], [2.158, 8.598, 18.944], [7.322, 3.038, 20.632], [3.876, 0.531, 20.974], [5.424, 2.071, 20.516], [0.312, 4.052, 24.567], [9.701, 6.059, 13.773], [5.559, 8.158, 24.144], [0.309, 10.745, 23.038], [7.339, 4.426, 19.066], [7.308, 4.052, 24.569], [0.146, 3.127, 20.84], [0.309, 9.306, 24.567], [9.057, 1.658, 22.557], [3.586, 3.089, 20.581], [3.479, 4.388, 18.831], [7.21, 5.764, 20.851], [1.552, 3.163, 18.736], [8.975, 1.835, 20.457], [9.24, 7.278, 20.51], [9.059, 8.158, 24.145], [9.061, 6.909, 22.56], [3.811, 6.862, 24.516], [5.559, 2.906, 24.144], [5.557, 1.657, 22.558], [0.309, 1.612, 24.51], [1.889, 2.037, 20.543], [7.308, 9.303, 24.568], [9.043, 0.282, 19.082], [5.557, 6.905, 22.56], [0.525, 0.399, 17.359], [9.06, 2.907, 24.143], [2.059, 8.159, 24.148], [6.677, 6.41, 18.343], [7.168, 0.53, 20.755], [0.31, 5.497, 23.045], [5.561, 9.628, 22.752], [3.811, 5.496, 23.043], [7.31, 1.611, 24.515], [0.418, 9.746, 19.206], [7.31, 5.494, 23.042], [2.058, 6.909, 22.563], [2.06, 2.907, 24.14], [7.311, 10.745, 23.041], [3.81, 4.053, 24.568], [8.454, 9.897, 12.672], [4.373, 2.882, 15.096], [9.809, 3.639, 15.794], [3.542, 2.574, 17.615], [10.343, 6.317, 16.706], [7.271, 1.009, 17.488], [8.465, 7.15, 17.478], [5.482, 3.567, 19.047], [9.831, 8.137, 18.637], [9.291, 1.642, 16.804], [2.774, 3.015, 14.347], [5.662, 7.188, 13.616], [1.841, 4.642, 14.904], [9.037, 5.776, 18.957], [7.083, 10.13, 18.833], [5.342, 0.814, 18.911], [2.982, 1.794, 12.847], [5.587, 2.327, 16.962], [3.949, 7.127, 12.72], [8.721, 0.485, 15.157], [5.608, 7.695, 15.366], [2.319, 1.18, 17.178], [10.529, 5.204, 15.264], [6.904, 4.069, 17.001], [9.076, 3.162, 18.764], [0.415, 8.376, 20.842]]}, "run_times": ["melt and quench of 2 cells with the learned potential PET-MAD, 64 runs (170 atoms): 3,307 to 7,091 s each on 4 vCPUs (AMD EPYC, Intel Xeon).", "r²SCAN relaxation, 127 runs (170 atoms): 112 to 1,051 s each on 16 vCPUs (AMD EPYC, Intel Xeon).", "HSE06 single point, 4 runs (170 atoms): 429 to 949 s each on 16 vCPUs (AMD EPYC, Intel Xeon)."]}